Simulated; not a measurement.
{"formula": "SrLaMg2Ni", "space_group": "P4/mmm", "property": "orbital make-up of the electronic states", "method": {"name": "r²SCAN, with Löwdin's projections of the states", "program": "our DFT code", "known_error": "In our tests on 61 crystals, our DFT code and VASP agreed within 0.05 eV on a centre and 1 point on a share nine times in ten, but another choice of orbitals often changes a share by 10 to 60% of itself, and typically moves a centre by 0.1 eV, or by 0.3 for an early metal's d and 0.7 for a metal's p."}, "notes": ["Our DFT code projects the states on free atoms' orbitals, made orthogonal by Löwdin's method, and our own script averages over energy, so counts and shares are approximate.", "A shell's centre is the mean energy of the middle 80% of its filled states, over all its element's atoms, and its marks are the means around their 10% and 90% points. Its count includes its share of the bonds, so a formally empty shell has one too.", "Energies are from the Fermi level, and states are counted down to −12 eV, or −17 for La 5d. A shell may have gaps between its marks, so its centre is a mean and needn't be a level. Weight in a distant band can pull a mark far out, and the centre too.", "Densities of states are of both spins, and are converged to about 5%, except beside narrow peaks and in dips. Those at the Fermi level are averaged over about 0.1 eV, so beside a steep edge they take in its tail.", "The rest of the states lies in shells that aren't named, such as most elements' outer s, or in no orbital, as between the atoms. Most metals' empty p shells aren't projected on, so their neighbours' counts and shares take in part of that weight.", "The empty d shell of Sr is projected on for the shares, and not for the counts.", "The d shells of Sr and La are wide enough to take in part of the neighbours' states, so their weight in the filled states and at the Fermi level can be too high.", "The f shell of La is empty in the free atom, so its count is mixed in from other states, and its weight in the filled states and at the Fermi level depends much on the projection."], "structure": {"cell": {"a": 5.292, "c": 5.077}, "sites": [["Sr", "1a", 0, 0, 0], ["La", "1c", 0.5, 0.5, 0], ["Mg", "2e", 0, 0.5, 0.5], ["Ni", "1d", 0.5, 0.5, 0.5]], "relaxed_in": "r²SCAN", "starting_structure": "a calculated one from the Alexandria database"}, "values": {"filled_shells": {"La 5d": {"electrons_per_atom": 3.1, "centre_eV": -1.75, "lower_mark_eV": -3.2, "upper_mark_eV": -0.4}, "La 4f": {"electrons_per_atom": 0.2, "centre_eV": -1.53, "lower_mark_eV": -2.5, "upper_mark_eV": -0.2}, "Ni 3d": {"electrons_per_atom": 9.0, "centre_eV": -2.26, "lower_mark_eV": -2.8, "upper_mark_eV": -1.5}}, "states_at_the_fermi_level_per_eV_per_atom": 0.48, "mean_states_per_eV_per_atom_in_ranges_from_the_fermi_level": {"−1.5 to 0 eV": 0.61, "−0.3 to 0 eV": 0.5, "0 to 0.3 eV": 0.5, "0 to 1.5 eV": 0.82}, "shares_at_the_fermi_level_percent": {"Sr 4d": 24, "La 5d": 24, "Ni 3d": 9, "La 4f": 4, "the rest": 39}, "states_at_the_fermi_level_per_eV_per_atom_of_its_element": {"Sr 4d": 0.57, "La 5d": 0.57, "La 4f": 0.1, "Ni 3d": 0.21}}, "ground_state": {"method": "r²SCAN", "program": "our DFT code", "energy_above_hull_meV_per_atom": 44, "magnetic_order": "none"}, "notes_on_the_results": {"notes": ["Within 1.5 eV of the Fermi level the density of states, per eV and atom and averaged over about 0.1 eV, is highest (1.33) at +1.05 eV. Within 1.5 eV of the Fermi level it is lowest (0.47) at +0.10 eV."]}, "run_times": {"this_property": ["Our DFT code, r²SCAN single point with density of states, 2 runs (5 atoms, 7×7×7 k-mesh, 13×13×13 k-mesh for the density of states): 33 s each on 4 vCPUs (AMD EPYC).", "Of these, the runs added for the analysis of the shells (methods run: r²SCAN) used 2.2 vCPU-minutes.", "Of these, the runs added for the analysis of the Fermi level (methods run: r²SCAN) used 2.2 vCPU-minutes.", "A calculation may also rest on runs that weren't added for it."]}}